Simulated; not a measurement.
{"formula": "Mg3SnTe4", "space_group": "P2/c", "property": "lattice thermal conductivity", "of": {"temperature_K": 300}, "method": {"name": "the phonons' Boltzmann equation with three-phonon, four-phonon and isotope scattering, and wave-like tunnelling between branches, on forces from r²SCAN+rVV10", "program": "The DFT code, phono3py 4.13 and FourPhonon 1.3, with our own scripts for the force constants", "known_error": "In our test of r²SCAN near 300 K on 7 crystals with such strongly damped phonons, it was typically a factor of 1.4 from the measured value, and mostly too low."}, "notes": ["The crystal is taken as perfectly ordered, and any mixing of its elements on one kind of site, as in a solid solution, would usually lower the conductivity, and greatly if their masses differ widely.", "The conductivity is a mean over directions, for the perfect lattice as it is at 0 K, whether or not that survives to this temperature.", "The force constants were fitted to the forces in 86 randomly displaced supercells, with Born charges found by perturbation theory with r²SCAN.", "The strongest bonds set the cubic forces' share, which says little of a loosely held atom.", "The carriers' medians are weighted by the heat that each mode carries, and that of the free path needn't be the product of the other two. These medians follow whichever modes still carry the heat, so more scattering can raise them.", "Branches are counted from the lowest at each wavevector.", "The phonons' mesh has 567 wavevectors, and a listed mode's share of the heat is that of all its equivalent wavevectors together. The modes nearest Γ also stand for the longer waves that the mesh misses, so their shares, and those of the lowest frequencies, depend on the mesh.", "Tunnelling between branches is in the conductivity, and is left out of the shares of the heat and of the medians.", "This cell is nearly made up of copies of a smaller one, whose branches it folds together, so tunnelling's share isn't settled. In our test, on structures that a learned potential relaxed and with its forces, practically pure MgO, Si and AlN in cells of 16 to 64 atoms got 11 to 25% less conductivity than in their own cells, and up to 22% of it counted as tunnelling, against under 1%.", "An element's sites are numbered in the order in which the structure lists them.", "Wavevectors q are in the reciprocal axes of the conventional cell.", "The values leave out spin–orbit coupling.", "The remaining notes are on the crystal's structure and ground state.", "Without spin–orbit coupling, a narrow gap in r²SCAN+rVV10 of a compound of Sb, Te, Hg or Tl can be too wide as well as too narrow."], "caution": "Some of these results are doubtful; see the notes after them.", "structure": {"cell": {"a": 7.409, "b": 8.557, "c": 7.401, "beta": 109.41}, "sites": [["Mg", "2e", 0, 0.1234, 0.25], ["Mg", "2e", 0, 0.6264, 0.25], ["Mg", "2f", 0.5, 0.8768, 0.25], ["Sn", "2f", 0.5, 0.3737, 0.25], ["Te", "4g", 0.2348, 0.3664, 0.501], ["Te", "4g", 0.2463, 0.1176, 0.9911]], "relaxed_in": "r²SCAN+rVV10", "starting_structure": "a calculated one from the Alexandria database"}, "values": {"conductivity_W_per_m_K": 1.5, "conductivity_by_axis_W_per_m_K": {"a": 1.6, "b": 1.5, "c": 1.6}, "principal_conductivities_W_per_m_K": [1.4, 1.5, 1.6], "isotopically_pure_conductivity_W_per_m_K": 1.5, "conductivity_in_100_nm_grains_W_per_m_K": 1.1, "conductivity_by_axis_within_one_100_nm_grain_W_per_m_K": {"a": 1.1, "b": 1.0, "c": 1.1}, "frequency_below_which_heat_is_carried_in_100_nm_grains_cm-1": {"50%": 43, "90%": 93}, "percent_of_heat_by_the_lowest_three_branches_in_100_nm_grains": 68, "lattice_thermal_diffusivity_mm2_per_s": 1.1, "isochoric_heat_capacity_MJ_per_m3_K": 1.45, "heat_carriers": {"median_free_path_nm": 31, "median_speed_km_per_s": 2.0, "median_lifetime_ps": 14, "percent_of_heat_capacity_that_carries_half_the_heat": 0.51}, "frequency_below_which_heat_is_carried_cm-1": {"50%": 33, "90%": 70}, "percent_of_heat_by_frequency_cm-1": {"0 to 20": 25, "20 to 40": 36, "40 to 60": 25, "60 to 80": 6, "80 to 100": 3, "100 to 120": 3, "over 120": 2}, "percent_of_heat_by_branch": {"1": 44, "2": 16, "3": 19, "4": 3, "5": 3, "6": 1, "7 to 48": 14}, "modes_that_carry_the_most_heat": [{"branch": 1, "at": "q = (0, 1/7, 0)", "equivalent_wavevectors": 2, "frequency_cm-1": 11, "speed_km_per_s": 2.0, "lifetime_ps": 320, "percent_of_heat": 7.0}, {"branch": 1, "at": "q = (1/9, 0, −1/9)", "equivalent_wavevectors": 2, "frequency_cm-1": 13, "speed_km_per_s": 2.1, "lifetime_ps": 240, "percent_of_heat": 4.9}, {"branch": 2, "at": "q = (1/9, 0, −1/9)", "equivalent_wavevectors": 2, "frequency_cm-1": 13, "speed_km_per_s": 2.1, "lifetime_ps": 240, "percent_of_heat": 4.9}, {"branch": 3, "at": "q = (0, 0, 1/9)", "equivalent_wavevectors": 2, "frequency_cm-1": 21, "speed_km_per_s": 3.9, "lifetime_ps": 44, "percent_of_heat": 3.1}, {"branch": 1, "at": "q = (1/9, 1/7, 1/9)", "equivalent_wavevectors": 4, "frequency_cm-1": 21, "speed_km_per_s": 1.9, "lifetime_ps": 110, "percent_of_heat": 2.8}, {"branch": 3, "at": "q = (1/9, 0, 0)", "equivalent_wavevectors": 2, "frequency_cm-1": 21, "speed_km_per_s": 3.9, "lifetime_ps": 40, "percent_of_heat": 2.8}, {"branch": 1, "at": "q = (1/9, 1/7, 0)", "equivalent_wavevectors": 4, "frequency_cm-1": 16, "speed_km_per_s": 2.1, "lifetime_ps": 61, "percent_of_heat": 2.3}, {"branch": 1, "at": "q = (1/9, 0, 1/9)", "equivalent_wavevectors": 2, "frequency_cm-1": 18, "speed_km_per_s": 2.1, "lifetime_ps": 130, "percent_of_heat": 2.0}], "heat_capacity_weighted_anharmonic_linewidth_percent_of_frequency": 8.0, "cubic_forces_at_classical_thermal_displacements_percent_of_harmonic": 25, "four_phonon_percent_of_heat_carrying_phonons_scattering": 11, "tunnelling_percent_of_conductivity": null}, "ground_state": {"method": "r²SCAN+rVV10", "program": "dft", "energy_above_hull_meV_per_atom": 49, "magnetic_order": "none"}, "notes_on_the_results": {"notes": ["The direction of the lowest principal value lies 34° from the normal to b and c.", "The conductivity would be 11% higher without four-phonon scattering, and unchanged in the relaxation-time approximation.", "Our own correction for the longest sound waves, which phono3py's mesh samples poorly, gives 12% of the conductivity.", "The grains' walls are taken to scatter every phonon. The conductivity in grains includes 0.28 W/(m K) of tunnelling, which was calculated again with the walls' scattering added to the modes' widths. The values by axis within one grain include tunnelling.", "Tunnelling isn't calculated again for the mean values without four-phonon scattering and with one isotope of each element, but is held at 0.28 W/(m K).", "By the fitted force constants, the lowest optical mode at Γ is 46 cm⁻¹, with 51% of its kinetic energy on Te (28% on Te1 and 23% on Te2), 39% on Sn and 10% on Mg; and the lowest mode of the waves that double the cell, at q = (0, 1/2, 0), is 39 cm⁻¹, with 59% of its kinetic energy on Te (54% on Te1) and 34% on Sn. Under 40 cm⁻¹ the fit can be off by tens of cm⁻¹, and can hide a weak instability. A mode can be low because its atoms are heavy, so these shares needn't show which atom is held most loosely.", "At 300 K its phonons are strongly damped. Heat then also shifts their frequencies, which is left out, and can change the value by a third or more.", "A separate calculation of its harmonic spectrum, by frozen waves, found no imaginary mode at its own wavevectors."]}, "run_times": {"this_property": ["Drawing of randomly displaced supercells: 2 s on 4 vCPUs (AMD EPYC).", "r²SCAN+rVV10 single point, 90 runs: from 7 s (48 atoms, 4 k-points) to 69 s (80 atoms, 2×2×2 k-mesh) on 16 vCPUs, summing to 41 min.", "r²SCAN DFPT permittivity and Born charges with their ground state (16 atoms, 60 k-points, further k-points of its own for the field's response): 3.2 min on 16 vCPUs (Intel Xeon).", "phono3py and FourPhonon, phonon Boltzmann transport with three-phonon scattering and randomly sampled four-phonon processes, after a fit of force constants to given forces (16 atoms, 567 three-phonon q-points): 7.0 min on 16 vCPUs (AMD EPYC).", "Together these used 14 vCPU-hours."]}}